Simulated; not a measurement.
{"formula": "LiTbSe2", "space_group": "R-3m", "property": "point defect", "of": {"defect": "Tb on Li's site"}, "method": {"name": "r²SCAN supercell at one k-point, searched from several starting structures in PBEsol, corrected for its size, and set against HSE06's band edges, with the 4f electrons of Tb held in the core, as many as Tb³⁺ has", "program": "VASP 6.6.1, with our DFT code for the band edges and the permittivity, and pydefect 0.10.1 for the correction", "known_error": "This sort of defect wasn't checked systematically, but donors' levels deeper than 0.1 eV were 0.4 eV from measured ones on average, and anion vacancies' 0.6 eV; any level at which the 4f shell of Tb gains or loses an electron is missing, and so is any charge that needs one; formation energies were 0.5 eV off for Schottky and Frenkel pairs, nearly all in halides, and a like calculation of neutral oxygen vacancies was 0.8 eV off."}, "notes": ["Charges from +2 to 0 were calculated, in a supercell of 48 atoms whose images lie 10.7 Å apart. There, at one mean-value k-point, away from Γ, VASP relaxed ten defect structures with PBEsol, and then, with r²SCAN, the best at each charge that the defect held. A relaxation stops, often at its first step in the second functional, once it is predicted to gain under 4 meV more in the first or 8 meV in the second, and that gain is counted. One that runs out of steps may have up to 50 meV left. The size correction (after Kumagai and Oba) uses a static permittivity of 17 to 21 by axis.", "Aligned by the mean electrostatic potential, HSE06's valence-band top lies 0.28 eV below r²SCAN's, and its conduction-band bottom 0.09 eV above r²SCAN's, whose gap is 1.94 eV with the supercell's settings. The 4f electrons of Tb are held in the core, so any band edge, level or trapping that they would bring is left out. Unless it is said below, a deep level stays put while those edges move, so its depth changes by that edge's shift.", "Only the nearest neighbours are listed, so longer bonds may be left out.", "The remaining notes are on the crystal's structure and ground state.", "Tb is calculated as trivalent, with its 4f electrons held in the core, so their moment and levels are left out. Its PAW file is pslibrary's, regenerated with an added f projector that was set by agreement with VASP.", "The gap in r²SCAN is typically 20 to 30% too narrow, by our tests."], "caution": "Some of these results are doubtful; see the notes after them.", "structure": {"cell": {"a": 4.074, "c": 19.484}, "sites": [["Li", "3a", 0, 0, 0], ["Tb", "3b", 0, 0, 0.5], ["Se", "6c", 0, 0, 0.2507]], "relaxed_in": "r²SCAN", "starting_structure": "a calculated one from the Materials Project"}, "values": {"host_band_gap_eV": 2.31, "stable_charges": [2, 1, 0], "further_charges_may_be_stable": true, "transition_levels": [{"charges": "+2/+1", "above_valence_band_eV": 2.24, "below_conduction_band_eV": 0.06, "kind": "shallow donor"}, {"charges": "+1/0", "above_valence_band_eV": 2.29, "below_conduction_band_eV": 0.02, "kind": "shallow donor"}], "formation_energy_with_fermi_level_at_valence_band_top_eV": {"+2": -4.04, "+1": -1.79, "0": 0.5}, "formation_energy_with_fermi_level_in_mid_gap_eV": -1.73, "growth_for_these_energies": {"favours_the_defect": "most", "chemical_potentials_from_elements_at_0_K_eV": {"Tb": -1.18, "Li": -0.64}, "in_equilibrium_with": ["solid Li₃Tb₅Se₈ from Alexandria"]}, "opposite_growth": {"chemical_potentials_from_elements_at_0_K_eV": {"Tb": -5.7, "Li": -2.14}, "in_equilibrium_with": ["elemental Se", "solid Li₂Se from the Materials Project"], "adds_to_formation_energy_eV": 3.01}}, "ground_state": {"method": "r²SCAN", "program": "our DFT code", "energy_above_hull_meV_per_atom": 0, "magnetic_order_without_4f_moments": "none"}, "notes_on_the_results": {"notes": ["The level (+2/+1) is shallow: no deeper state of its electron was found by a search that began in PBEsol, and a hydrogen-like model with a calculated band mass of 0.43 free-electron masses binds it by roughly 0.062 eV. The level (+1/0) is shallow: no deeper state of its electron was found by a search that began in PBEsol, and a hydrogen-like model with a calculated band mass of 0.43 free-electron masses binds it by roughly 0.016 eV.", "At a charge of +2, it has 6 Se at 2.84 Å, where Li had 6 Se at 2.85 Å.", "No run was made at a negative charge, since the search stops where PBEsol shows no level of the defect's own for more electrons, so such a state isn't ruled out.", "With the Fermi level less than 2.02 eV above the valence-band top its energy is below zero, so it would form until it had pushed the Fermi level back.", "The remaining notes are on the crystal's structure and ground state.", "Learned potentials relaxed some other structures of this formula and put them higher, and DFT didn't calculate them, so one may still be lower."]}, "run_times": {"this_property": ["Our DFT code, r²SCAN single point (4 atoms, 108 k-points): 7 s on 4 vCPUs (AMD EPYC).", "Our DFT code, HSE06 single point with band energies (4 atoms, 108 k-points, bands at 1 k-point): 25 s on 16 vCPUs (AMD EPYC).", "Our DFT code, r²SCAN single point with band energies (4 atoms, 196 k-points, bands at 4 k-points): 8 s on 4 vCPUs (AMD EPYC).", "Our DFT code, r²SCAN DFPT Γ-point phonons, permittivity and Born charges with their ground state (4 atoms, 108 k-points, 864-point k-mesh for the field's response in a reduced basis, 1,176-point k-mesh for the sum of the electric susceptibility): 3.1 min on 4 vCPUs (Intel Xeon 6975P-C).", "Our DFT code, r²SCAN DFPT Γ-point phonons with their ground state (4 atoms, 392 k-points): 1.7 min on 4 vCPUs (Intel Xeon 6975P-C).", "pydefect, finite-size charge corrections, 6 runs: 2 to 3 s each on 4 vCPUs (Intel Xeon), summing to 13 s.", "Its runs, timed or not, include those on the perfect crystal, and any on an element, but not those behind its hull of competing phases."]}}